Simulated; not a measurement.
{"formula": "Li3SbO4", "space_group": "P2/c", "property": "point defect", "of": {"defect": "interstitial H"}, "method": {"name": "HSE06 supercell at one k-point, with the atoms held where r²SCAN left them after a search in PBEsol, and corrected for its size", "program": "VASP 6.6.1, with our DFT code for the band gap and the permittivities, and pydefect 0.10.1 for the correction"}, "notes": ["Charges from +1 to −1 were calculated, in a supercell of 96 atoms whose images lie 9.9 Å apart. There, at one mean-value k-point, away from Γ, VASP relaxed twelve defect structures with PBEsol, and then, with r²SCAN, the best at each charge that the defect held. A relaxation stops, often at its first step in the second functional, once it is predicted to gain under 4 meV more in the first or 8 meV in the second, and that gain is counted. One that runs out of steps may have up to 50 meV left. The size correction (after Kumagai and Oba) uses a static permittivity of 11.6 to 14.1 by axis.", "VASP then ran HSE06 on four of the defect's structures and on the perfect cell, with the atoms held. Those are the states that were stable in r²SCAN or might become so, and the hybrid hasn't tested any other charge. The valence-band top is the perfect cell's highest level, moved by r²SCAN's step from its k-point to the true top, and the gap of 5.1 eV is HSE06's by our DFT code. These values leave out spin–orbit coupling, which hardly changes the ground state's gap.", "Only its likeliest places were calculated, so a lower one may have been missed. Only the nearest neighbours are listed, so longer bonds may be left out.", "The remaining notes are on the crystal's structure and ground state.", "The gap in r²SCAN is typically 20 to 30% too narrow, by our tests."], "caution": "Some of these results are doubtful; see the notes after them.", "structure": {"cell": {"a": 5.113, "b": 6.079, "c": 5.113, "beta": 108.54}, "sites": [["Li", "2e", 0, 0.0709, 0.25], ["Li", "2e", 0, 0.6469, 0.25], ["Li", "2f", 0.5, 0.8891, 0.25], ["Sb", "2f", 0.5, 0.3555, 0.25], ["O", "4g", 0.255, 0.1386, 0.0227], ["O", "4g", 0.2762, 0.3977, 0.5061]], "relaxed_in": "r²SCAN", "starting_structure": "a measured one from the Crystallography Open Database"}, "values": {"host_band_gap_eV": 5.15, "stable_charges": null, "transition_levels": [{"charges": "+1/-1", "above_valence_band_eV": null, "below_conduction_band_eV": null}]}, "ground_state": {"method": "r²SCAN", "program": "our DFT code", "energy_above_hull_meV_per_atom": 0, "magnetic_order": "none"}, "notes_on_the_results": {"notes": ["As the Fermi level rises through the gap, the defect's charge seems to go from +1 to −1. (+1/−1) isn't settled: at a charge of 0, the study in r²SCAN, with self-interaction taken out, traps its electron, and the hybrid binds it less than that study does, and by under 0.6 eV if at all, on a structure from that study. Whatever that state's energy, the charges +1 and −1 cross 4.50 eV above the valence-band top and 0.65 eV below the conduction-band bottom, so the donor level is at least that deep. The charge of −1 may not be stable at all, since the state at a charge of 0 may lie lower.", "Counting from the valence-band top, the study from r²SCAN's energies, in the same gap, has (+1/0) at 4.02 eV; (0/−1) unsettled at 4.93 eV. That study's energy at a charge of 0 isn't plain r²SCAN's, whose self-interaction tends to spread a carrier. The trapped electron's energy is taken from its orbital, as calculated in the same structure without that carrier. Not all of that study's levels are settled.", "At a charge of +1, it has 1 O at 1.00 Å. At a charge of −1, it has 1 O at 0.98 Å.", "With self-interaction taken out, the study in r²SCAN traps an electron 1.13 eV from the conduction-band bottom, at a charge of 0. Methods can differ by half an eV or more on such a carrier, even on one structure.", "In r²SCAN the lowest state at a charge of −1 came from the proton's own structure, and lies 0.96 eV below the best from the other starting structures. From +1 to that state the H stays bonded to O, and one Sb–O bond lengthens from 2.03 to 2.49 Å.", "These further numbers aren't settled. A state at a charge of 0 isn't counted, since a carrier is bound less than in r²SCAN with its self-interaction taken out. If it is counted, then by HSE06's own states, at +1, 0 and −1, the metastable (+1/0) lies 0.35 eV below the conduction-band bottom.", "HSE06 often makes so wide a gap too narrow, by a few tenths of an eV or, in the widest, by over 2 eV, so levels may lie further from one edge or both than is given, and one just inside the true gap may be missed."], "on_the_method": {"known_error": "This sort of defect wasn't checked systematically, but donors' levels deeper than 0.1 eV were 0.3 eV from measured ones on average, and anion vacancies' 0.5 eV."}}, "run_times": {"this_property": ["Our DFT code, r²SCAN single point (16 atoms, 60 k-points): 8 s on 4 vCPUs (Intel Xeon 6975P-C).", "Our DFT code, HSE06 single point with band energies (16 atoms, 45 k-points, bands at 2 k-points): 59 s on 16 vCPUs (Intel Xeon).", "Our DFT code, r²SCAN single point with band energies (16 atoms, 126 k-points, bands at 4 k-points): 13 s on 4 vCPUs (Intel Xeon 6975P-C).", "Our DFT code, r²SCAN DFPT Γ-point phonons, permittivity and Born charges with their ground state (16 atoms, 60 k-points, further k-points of its own for the field's response): 26 s on 16 vCPUs (AMD EPYC).", "pydefect, finite-size charge corrections, 20 runs: 2 to 3 s each on 4 vCPUs (AMD EPYC), summing to 49 s.", "Its runs, timed or not, include those on the perfect crystal, and the semilocal search for the defect's structures."]}}